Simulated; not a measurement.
{"formula": "BaV2Cl6", "space_group": "P-31m", "property": "relaxed structure and formation energy", "method": {"name": "r²SCAN+U+rVV10 (U = 1 eV on V)", "program": "dft", "known_error": "On oxides and halides with a U in our tests, it missed measured formation enthalpies by 0.03 eV per atom and volumes by 2% on average. Its competing phases and elements may have used any of our builds. Put on one zero, their energies agreed within 0.13 meV per atom in nine of ten, but about one magnetic run in fifty ended in another state."}, "notes": ["A learned potential took the relaxation's first steps, and DFT finished it. No distortion of lower symmetry was looked for, except any that an order of spins or orbitals brings, so the crystal may be unstable against one.", "The hull is built from a list of measured and predicted phases of these elements, in the same method. Most of those were relaxed by a learned potential and then loosely by DFT, which in a few left the potential's cell as it was.", "The energies of the metals with a U, and of O₂, F₂ and Cl₂, each have a shift that is fitted to measured formation enthalpies.", "The formation energy is relative to bcc Ba, V's fitted energy and Cl₂'s fitted energy.", "Our list of phases has no other structure of this formula, so none was compared.", "In our tests on five chlorides and bromides, the gap in r²SCAN with a U was up to 1.5 eV too narrow.", "r²SCAN+U+rVV10 can choose the wrong magnetic order, or give one to a crystal that really has none."], "caution": "Some of these results are doubtful; see the notes after them.", "values": {"formation_energy_eV_per_atom": -2.012, "energy_above_hull_meV_per_atom": 55, "band_gap_eV": 3.09, "gap_is_direct": false, "least_direct_gap_eV": 3.11, "density_g_per_cm3": 3.11, "volume_Å3_per_atom": 26.81, "magnetic_order": "ferromagnetic", "kind_of_order_is_decided_in_this_method": false, "net_moment_μB_per_formula_unit": 6.0, "dimensions_of_bonding": 3, "is_polar": false, "nearest_neighbours_Å": {"V–Cl": 2.5, "Ba–Cl": 3.05}, "neighbours": {"Ba": "6 Cl at 3.05 Å [BaCl₆ octahedron, angles 86 to 94°]", "V": "6 Cl at 2.50 Å [VCl₆ octahedron, angles 83 to 96°]", "Cl": "2 V at 2.50 Å (97° apart) and 1 Ba at 3.05 Å"}, "shortest_distances_of_other_pairs_Å": {"V–V": 3.75}, "lowest_mixture_of_other_formulas": [{"formula": "VCl2", "space_group": "P-3m1", "share_of_atoms": 0.667, "formation_energy_eV_per_atom": -1.623, "structure_is_from": "the Materials Project"}, {"formula": "BaCl2", "space_group": "Pnma", "share_of_atoms": 0.333, "formation_energy_eV_per_atom": -2.955, "structure_is_from": "the Materials Project"}], "energy_above_that_mixture_meV_per_atom": 55}, "structure": {"cell": {"a": 6.496, "c": 6.604}, "sites": [["Ba", "1a", 0, 0, 0], ["V", "2d", "1/3", "2/3", 0.5], ["Cl", "6k", 0.37, 0, 0.2854]], "relaxed_in": "r²SCAN+U+rVV10 (U = 1 eV on V)", "before_relaxation": {"source": "a calculated one from the Alexandria database", "space_group": "P-31m", "cell": {"a": 6.535, "c": 6.678}, "sites": [["Ba", "1a", 0, 0, 0], ["V", "2d", "1/3", "2/3", 0.5], ["Cl", "6k", 0.3714, 0, 0.2905]]}}, "notes_on_the_results": {"notes": ["Another state ties with parallel spins, which are shown by convention.", "Through its 6 Cl, Ba shares corners with 12 V. Through its 6 Cl, V shares edges with 3 V, and corners with 6 Ba.", "The magnetic order is undecided, since the lowest states are too close to rank with confidence.", "The gap depends on the order: in r²SCAN+U+rVV10 and on the same k-points, another state, with opposed spins and no net moment, has a gap that is 0.14 eV wider.", "Occupations of the d shells' natural orbitals, out of 1 for each spin, with U = 1 eV on V: V, majority 0.99 × 3, 0.15 × 2 and minority 0.12 × 2, 0.03 × 3.", "The band gap is indirect, from M to L. Both edges of the gap belong to the majority spin. The least direct gap within one spin lies at L."]}, "run_times": {"relaxation_and_ground_state": ["The learned potential PET-OMat, first guess at the structure, which DFT may not use (9 atoms): 10 s on 4 vCPUs (AMD EPYC).", "r²SCAN+U+rVV10 single point, 10 runs: from 8 s (9 atoms, 3×3×3 k-mesh, light settings) to 30 s (9 atoms, 192 k-points, spin-polarised) on 4 vCPUs (Intel Xeon), summing to 2.8 min.", "r²SCAN+U+rVV10 single point, 6 runs (spin-polarised): from 8 s (18 atoms, 32 k-points, light settings) to 15 s (18 atoms, 24 k-points, light settings) on 16 vCPUs (Intel Xeon), summing to 59 s.", "r²SCAN+U+rVV10 relaxation (9 atoms, 4×4×4 k-mesh, spin-polarised, 6 steps): 15 s on 16 vCPUs (Intel Xeon).", "r²SCAN+U+rVV10 single point with band energies, 2 runs (9 atoms, 192 k-points, spin-polarised): 10 s (bands at 72 k-points) and 19 s (bands at 62 k-points) on 16 vCPUs (Intel Xeon).", "Together these used 39 vCPU-minutes."]}}